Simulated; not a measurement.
{"formula": "Ba4RhSb", "space_group": "C2/c", "property": "Mössbauer parameters", "of": {"nucleus": "121Sb"}, "method": {"name": "r²SCAN", "program": "dft", "known_error": "These runs use the DFT code's usual PAW data, as the ground state did."}, "notes": ["The parameters are for atoms at rest. Velocities are for the γ ray of 37.13 keV. The coupling is eQVzz, for the ground level's tabulated quadrupole moment Q of −543 mb (Stone, IAEA, INDC(NDS)-0833, 2021).", "The hyperfine field rests on the calculated magnetic order, leaves out its orbital and dipolar parts, and isn't given as a value. At Sb in Pd₂MnSb it was 15% too large (Phys. Rev. C 13, OSTI 7362589).", "Spin–orbit coupling is left out, which can move the gradients at and beside Sb. In our tests it moved some heavy elements' by next to nothing, and Bi's in Bi₂Se₃ by over half.", "The gradients are those of the magnetic state, whose order, uneven filling of the orbitals or slight distortion can give a site a gradient or an asymmetry that the structure's symmetry forbids."], "caution": "The crystal's structure or ground state is in some doubt; see the notes after the results.", "values": {"sites": {"Sb": {"isomer_shift_mm_per_s": 0.95, "quadrupole_coupling_mm_per_s": -2.65, "Vzz_1e21_V_per_m2": 6.05, "asymmetry": 0.78, "Vzz_axis": "at 70° to its shortest bond (to Ba)", "contact_hyperfine_field_T": null}}}, "structure": {"cell": {"a": 10.412, "b": 15.218, "c": 7.646, "beta": 123.95}, "sites": [["Ba", "8f", 0.1148, 0.1744, 0.0846], ["Ba", "8f", 0.2256, 0.4459, 0.2941], ["Rh", "4e", 0, 0.9966, 0.25], ["Sb", "4e", 0, 0.6331, 0.25]], "relaxed_in": "r²SCAN", "starting_structure": "a calculated one from the Alexandria database"}, "ground_state": {"method": "r²SCAN", "program": "dft", "energy_above_hull_meV_per_atom": 99, "magnetic_order": "ferromagnetic", "kind_of_order_is_decided_in_this_method": false}, "notes_on_the_results": {"notes": ["At Sb the calculation gives a contact hyperfine field of +0.4 T, counted as positive along the crystal's net spin moment.", "By Löwdin's projections in the DFT code, Sb's valence shell holds 1.54 s and 3.93 p electrons, of which the p orbital along the axis of Vzz holds 1.31 electrons, and the two across it 1.31 each on average. These counts move charge from anions to cations, so they compare only between sites with like neighbours, and to about 0.03 electron. In our tests an imbalance of under 0.2 electron followed the gradient poorly. In a few test crystals an s electron was worth about −19 mm/s of shift, and a p electron +1.", "The isomer shift is against InSb, from the density at the nucleus by a straight line that is fitted to the measured shifts of 16 sites. How well it ranks similar crystals hasn't been tested.", "The remaining notes are on the crystal's structure and ground state.", "The magnetic order is undecided, since no order with opposed spins was tried. DFT often gives a metal weak moments that the real one lacks, so this one's may not be real."]}, "run_times": {"this_property": ["r²SCAN single point with electric field gradients (12 atoms, 360 k-points, spin-polarised): 6.5 min on 16 vCPUs (Intel Xeon).", "r²SCAN single point with electric field gradients on a coarser k-mesh as a check (12 atoms, 192 k-points, spin-polarised): 8.2 min on 4 vCPUs (Intel Xeon).", "r²SCAN single point, 2 runs (12 atoms, 192 k-points, spin-polarised): 2.2 to 2.6 min each on 16 vCPUs (Intel Xeon).", "Together these used 3.6 vCPU-hours."]}}